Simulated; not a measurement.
{"formula": "CrTa2O6", "space_group": "P2_1/c", "property": "altermagnetism and spin splitting", "method": {"name": "r²SCAN+U (U = 1 eV on Cr)", "program": "dft", "known_error": "Its classing of a given order agreed with a second analysis for all 137 antiferromagnets in our tests, and r²SCAN overstated the largest splitting by 40% in the one metal that we set against photoemission (Yang et al., arXiv:2405.12575)."}, "notes": ["An element's sites are numbered as they come in the structure.", "The remaining notes are on the crystal's structure and ground state.", "In our tests on oxides, the gap in r²SCAN with a U missed measured ones by 0.5 eV on average, and was about as often too wide as too narrow.", "r²SCAN+U can choose the wrong magnetic order, or give one to a crystal that really has none.", "With a U, an order of the d orbitals can distort a crystal far more than it really does."], "caution": "The crystal's structure or ground state is in some doubt; see the notes after the results.", "values": {"is_altermagnet": true, "largest_spin_moment_within_a_sphere_μB": 3.07, "wave_type": "d", "mean_splitting_in_the_top_1_eV_of_filled_states_eV": 0.025, "mean_splitting_in_the_bottom_1_eV_of_empty_states_eV": 0.052, "largest_splitting_in_those_filled_states_eV": 0.092, "is_clearly_below_other_sorts_of_order": true, "best_other_order_less_best_altermagnet_meV_per_magnetic_atom": 1.4}, "structure": {"cell": {"a": 4.748, "b": 4.756, "c": 10.318, "beta": 116.14}, "sites": [["Cr", "2a", 0, 0, 0], ["Ta", "4e", 0.3322, 0.0163, 0.3326], ["O", "4e", 0.0266, 0.1867, 0.8264], ["O", "4e", 0.3103, 0.6893, 0.9989], ["O", "4e", 0.3912, 0.226, 0.1839]], "relaxed_in": "r²SCAN+U (U = 1 eV on Cr)", "starting_structure": "a calculated one from the Materials Project"}, "ground_state": {"method": "r²SCAN+U", "program": "dft", "energy_above_hull_meV_per_atom": 22, "magnetic_order": "antiferromagnetic"}, "notes_on_the_results": {"notes": ["In the calculated order, spins are parallel out to 4.75 Å, and opposed in all of the Cr–Cr pairs at 5.68 Å and in all at 5.76 Å. The real crystal's pattern can be another.", "It is an altermagnet, of d-wave type. No translation or inversion takes one spin's atoms to the other's, but a twofold screw rotation does. So the two spins' bands are split, with a sign that changes across two surfaces through Γ. Of the orders that were searched, the best that isn't an altermagnet lies 3.1 meV per Cr higher. An order that alternates from cell to cell is no altermagnet. For each of the 7 distinct ways to double the cell, the one that is most like this order was also run, with no atom moved from this order's own relaxed structure. The lowest of those, which alternates across the (001) planes, lies 1.4 meV per Cr higher. The energy that is given for the best other order counts the lowest of the doubled cells too.", "The splittings leave out spin–orbit coupling, and are between each band and the same band of the other spin at its k-point. A mean splitting is over a mesh of 1,009 k-points that is skewed to keep off the planes where symmetry allows no splitting. The largest splitting found in the top 1 eV of the filled states is 0.092 eV, between −0.42 and −0.33 eV from the valence top, at a point near k = (0.38, 0.37, −0.13). Bands are paired in order of energy, which understates a splitting where they cross. Here k is in the reciprocal axes of the conventional cell.", "Its class and wave type belong to the distorted crystal, and can be others in space group C2/m, with which the relaxation began.", "The remaining notes are on the crystal's structure and ground state.", "The crystal's relaxation began in space group C2/m with 18 atoms in the primitive cell, and didn't keep that symmetry.", "The lowest calculated mixture of competing phases rests on the fitted energy of Cr, with which that metal's compounds are usually off by 0.1 eV for each of its atoms, and seldom by over 0.3. Alloys and other metal-rich compounds of Cr are left out in r²SCAN+U, and one of them might lower the mixture."]}, "run_times": {"this_property": ["r²SCAN+U single point with band energies (18 atoms, 180 k-points, bands at 504 k-points, spin-polarised): 62 s on 16 vCPUs (AMD EPYC).", "r²SCAN+U single point, 8 runs (spin-polarised): from 13 s (18 atoms, 96 k-points) to 47 s (36 atoms, 48 k-points) on 16 vCPUs (AMD EPYC), summing to 4.2 min.", "Together these used 84 vCPU-minutes."]}}